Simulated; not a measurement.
{"formula": "Cs2KCuCl6", "space_group": "Fm-3m", "property": "electric field gradients and quadrupole couplings", "method": {"name": "r²SCAN+rVV10", "program": "dft", "known_error": "In our tests on 74 crystals, none a known magnet or with a U, 83 quadrupole couplings lay typically 10% from the measured ones, but small ones can be far off, and in four salts with nearly degenerate d orbitals Fe's Mössbauer splittings were mostly 1.6 to 3 times too large."}, "notes": ["The gradients are for atoms at rest. Vzz is the tensor's principal value of largest size. A coupling is the size of eQVzz/h, for the isotope's tabulated quadrupole moment Q (Stone, IAEA, INDC(NDS)-0833, 2021).", "The gradients are those of the magnetic state, whose order, uneven filling of the orbitals or slight distortion can give a site a gradient or an asymmetry that the structure's symmetry forbids. Where it makes a site's atoms differ, the largest is given. An NQR line leaves out the hyperfine field of that order, which would split it.", "The remaining notes are on the crystal's structure and ground state.", "Without a U, the gap in r²SCAN+rVV10 of a compound with moments on an open d shell can be several times too narrow.", "r²SCAN+rVV10 can choose the wrong magnetic order, or give one to a crystal that really has none."], "values": {"sites": {"Cs": {"Vzz_1e21_V_per_m2": 0.0}, "K": {"Vzz_1e21_V_per_m2": 0.077, "asymmetry": 0.0, "isotope": "39K", "quadrupole_coupling_size_MHz": 0.113, "highest_NQR_line_MHz": 0.056}, "Cu": {"Vzz_1e21_V_per_m2": 0.0}, "Cl": {"Vzz_1e21_V_per_m2": 17.0, "asymmetry": 0.0, "Vzz_axis": "along ⟨100⟩ (towards a neighbouring Cu)", "isotope": "35Cl", "quadrupole_coupling_size_MHz": 33.5, "highest_NQR_line_MHz": 16.7}}}, "structure": {"cell": {"a": 10.535}, "sites": [["Cs", "8c", 0.25, 0.25, 0.25], ["K", "4a", 0, 0, 0], ["Cu", "4b", 0.5, 0.5, 0.5], ["Cl", "24e", 0.2779, 0, 0]], "relaxed_in": "r²SCAN+rVV10", "starting_structure": "a calculated one from the Alexandria database"}, "ground_state": {"method": "r²SCAN+rVV10", "program": "dft", "energy_above_hull_meV_per_atom": 21, "magnetic_order": "antiferromagnetic"}, "notes_on_the_results": {"notes": ["Among the atoms of Cl, Vzz lies along 3 different directions.", "By Löwdin's projections, Cl's p orbital along the axis of Vzz holds 1.68 electrons, and the two across it 1.91 each on average. These counts move charge from anions to cations, so they compare only between sites with like neighbours, and to about 0.03 electron. In our tests such counts followed large changes of a gradient, but not always those of about 10%."]}, "run_times": {"this_property": ["r²SCAN+rVV10 single point with electric field gradients (20 atoms, 64 k-points, spin-polarised): 26 s on 16 vCPUs (Intel Xeon).", "r²SCAN+rVV10 single point (20 atoms, 64 k-points, spin-polarised): 44 s on 16 vCPUs (Intel Xeon).", "Together these used 19 vCPU-minutes."]}}